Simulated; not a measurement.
{"formula": "Sc3Pt3Zn", "space_group": "Cmcm", "property": "relaxed structure and formation energy", "method": {"name": "r²SCAN", "program": "our DFT code", "known_error": "On alloys and other crystals with few anions or none in our tests, it missed measured formation enthalpies by 0.05 eV per atom and volumes by 1.5% on average. Its competing phases and elements may have used any of our builds. Put on one zero, their energies agreed within 0.13 meV per atom in nine of ten, but about one magnetic run in fifty ended in another state."}, "notes": ["A learned potential took the relaxation's first steps, and DFT finished it. No distortion of lower symmetry was looked for, except any that an order of spins or orbitals brings, so the crystal may be unstable against one.", "The values with spin–orbit coupling rest on a further run, with no atom moved. All the others leave it out. In our tests on six compounds, our DFT code and VASP differed by 0.01 eV per atom on average in the coupling's effect on the formation energy.", "The hull is built from a list of measured and predicted phases of these elements, in the same method. Most of those were relaxed by a learned potential and then loosely by DFT, which in a few left the potential's cell as it was.", "In our tests the cohesive energies of 22 transition metals missed by 0.4 eV per atom on average, and a compound carries its elements' errors in proportion.", "The states at the Fermi level are averaged over about 0.1 eV.", "A label such as Sc1 counts that element's sites, in the structure's order.", "The formation energy is relative to hcp Sc (ferromagnetic in r²SCAN, unlike the real metal; the moments lower that metal by about 40 meV per Sc atom), fcc Pt and hcp Zn.", "Our list of phases has no other structure of this formula, so none was compared."], "structure": {"cell": {"a": 4.09, "b": 9.72, "c": 12.961}, "sites": [["Sc", "4c", 0, 0.0392, 0.25], ["Sc", "8f", 0, 0.3089, 0.1083], ["Pt", "4c", 0, 0.7698, 0.25], ["Pt", "8f", 0, 0.4036, 0.59], ["Zn", "4a", 0, 0, 0]], "relaxed_in": "r²SCAN", "before_relaxation": {"source": "a calculated one from the Alexandria database", "space_group": "Cmcm", "cell": {"a": 4.104, "b": 9.771, "c": 13.082}, "sites": [["Sc", "4c", 0, 0.0409, 0.25], ["Sc", "8f", 0, 0.31, 0.1084], ["Pt", "4c", 0, 0.7724, 0.25], ["Pt", "8f", 0, 0.4019, 0.5908], ["Zn", "4a", 0, 0, 0]]}}, "values": {"formation_energy_eV_per_atom": -1.112, "energy_above_hull_meV_per_atom": 77, "cohesive_energy_eV_per_atom": 5.48, "band_gap_eV": 0.0, "states_at_fermi_level_per_eV_per_atom": 0.64, "unenhanced_sommerfeld_coefficient_mJ_per_K2_per_mol_of_atoms": 1.5, "density_g_per_cm3": 10.12, "volume_Å3_per_atom": 18.4, "magnetic_order": "none", "formation_energy_with_spin_orbit_eV_per_atom": -1.1, "band_gap_with_spin_orbit_eV": 0.0, "states_at_fermi_level_with_spin_orbit_per_eV_per_atom": 0.65, "dimensions_of_bonding": 3, "is_polar": false, "nearest_neighbours_Å": {"Pt–Zn": 2.53, "Sc–Pt": 2.62}, "neighbours": {"Sc1": "7 Pt (1 at 2.62, 4 at 2.97 and 2 at 3.03 Å), 6 Sc (2 at 3.20 and 4 at 3.54 Å) and 2 Zn at 3.26 Å", "Sc2": "6 Pt at 2.73 to 2.92 Å, 3 Zn (2 at 3.10 and 1 at 3.31 Å) and 6 Sc at 3.20 to 3.67 Å", "Pt1": "7 Sc (1 at 2.62, 4 at 2.77 and 2 at 3.03 Å) and 2 Pt at 2.67 Å", "Pt2": "2 Zn at 2.53 Å, 2 Pt at 2.67 and 2.99 Å and 6 Sc at 2.73 to 2.97 Å", "Zn": "4 Pt at 2.53 Å and 8 Sc (4 at 3.10, 2 at 3.26 and 2 at 3.31 Å) [distorted icosahedron]"}, "lowest_mixture_of_other_formulas": [{"formula": "ScPt", "space_group": "Cmcm", "share_of_atoms": 0.571, "formation_energy_eV_per_atom": -1.32, "structure_is_from": "OQMD"}, {"formula": "ScPtZn", "space_group": "Cmcm", "share_of_atoms": 0.429, "formation_energy_eV_per_atom": -1.015, "structure_is_from": "the Materials Project"}], "energy_above_that_mixture_meV_per_atom": 77}, "notes_on_the_results": {"notes": ["The ScPt in the mixture lies 15 meV per atom below a measured form, which is in space group Pm-3m (COD 1523662).", "No lower state came from starting with parallel or opposed spins."]}, "run_times": {"relaxation_and_ground_state": ["The learned potential PET-MAD, first guess at the structure, which DFT may not use (14 atoms): 13 s on 4 vCPUs (AMD EPYC).", "Our DFT code, r²SCAN single point, 2 runs (14 atoms): 28 s (180 k-points, light settings) and 36 s (40 k-points, spin-polarised) on 4 vCPUs (Intel Xeon).", "Our DFT code, r²SCAN single point, 10 runs: from 15 s to 30 s (both of those: 14 atoms, 180 k-points, spin-polarised, light settings) on 16 vCPUs (Intel Xeon), summing to 3.5 min.", "Our DFT code, r²SCAN relaxation, 2 runs (14 atoms): 21 s (160 k-points, 6 steps) and 42 s (384 k-points, 5 steps) on 16 vCPUs (Intel Xeon).", "Our DFT code, r²SCAN single point with band energies (14 atoms, 160 k-points, bands at 198 k-points): 27 s on 16 vCPUs (Intel Xeon).", "Our DFT code, r²SCAN single point with density of states (14 atoms, 96 k-points, 768-point k-mesh for the density of states): 25 s on 16 vCPUs (Intel Xeon).", "Our DFT code, r²SCAN+SOC single point with density of states (14 atoms, 96 k-points, 768-point k-mesh for the density of states): 84 s on 16 vCPUs (Intel Xeon).", "Together these used 1.9 vCPU-hours."]}}